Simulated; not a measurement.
{"formula": "SrAu6Zn", "space_group": "P4/mmm", "property": "electric field gradients and quadrupole couplings", "method": {"name": "r²SCAN", "program": "dft", "known_error": "These runs use's own PAW data, which differ from the ground state's."}, "notes": ["The gradients are for atoms at rest. Vzz is the tensor's principal value of largest size. A coupling is the size of eQVzz/h, for the isotope's tabulated quadrupole moment Q (Stone, IAEA, INDC(NDS)-0833, 2021). A site's number counts its element's sites in the structure's order.", "Spin–orbit coupling is left out, which can move the gradients at and beside Au. In our tests it moved some heavy elements' by next to nothing, and Bi's in Bi₂Se₃ by over half."], "caution": "Some of these results are doubtful; see the notes after them.", "values": {"sites": {"Sr": {"Vzz_1e21_V_per_m2": 5.06, "asymmetry": 0.0, "isotope": "87Sr", "quadrupole_coupling_size_MHz": 37.3, "highest_NQR_line_MHz": 6.22}, "Au1": {"Vzz_1e21_V_per_m2": -35.8, "asymmetry": 0.0, "Vzz_axis": "along c (towards a neighbouring Au)", "isotope": "197Au", "quadrupole_coupling_size_MHz": 473, "highest_NQR_line_MHz": 237}, "Au2": {"Vzz_1e21_V_per_m2": 11.5, "asymmetry": 0.44, "Vzz_axis": "along c", "isotope": "197Au", "quadrupole_coupling_size_MHz": 152, "highest_NQR_line_MHz": 78.4}, "Zn": {"Vzz_1e21_V_per_m2": -2.53, "asymmetry": 0.0, "isotope": "67Zn", "quadrupole_coupling_size_MHz": 7.46, "highest_NQR_line_MHz": 2.24}}}, "structure": {"cell": {"a": 4.095, "c": 9.914}, "sites": [["Sr", "1a", 0, 0, 0], ["Au", "2h", 0.5, 0.5, 0.1352], ["Au", "4i", 0, 0.5, 0.3344], ["Zn", "1b", 0, 0, 0.5]], "relaxed_in": "r²SCAN", "starting_structure": "a calculated one from the Alexandria database"}, "ground_state": {"method": "r²SCAN", "program": "dft", "energy_above_hull_meV_per_atom": 75, "magnetic_order": "none"}, "notes_on_the_results": {"notes": ["By Löwdin's projections in the DFT code, Au1's d orbitals hold 9.73 electrons, and dxy + dx²−y² − (dxz + dyz)/2 − dz² is +0.03, with z along the axis of Vzz; Au2's d orbitals hold 9.77 electrons, and dxy + dx²−y² − (dxz + dyz)/2 − dz² is −0.02, with z along the axis of Vzz. These counts move charge from anions to cations, so they compare only between sites with like neighbours, and to about 0.03 electron. A positive imbalance makes Vzz more positive, but uneven p orbitals, which aren't counted, often outweigh it.", "The gradient at Au1 and Au2 is less sure than the known error says. Those of linear gold(I) were 11 to 38% too small, and those of square-planar gold(III) up to 1.9 mm/s off, most of all where the measured one is near zero.", "At Sr and Zn, a coarser mesh of k-points may change the gradient by up to a quarter, or by 0.04 × 10²¹ V/m² where it is small."]}, "run_times": {"this_property": ["r²SCAN single point with electric field gradients (8 atoms, 2,352 k-points): 53 s on 4 vCPUs (Intel Xeon).", "r²SCAN single point with electric field gradients on a coarser k-mesh as a check (8 atoms, 1,152 k-points): 60 s on 4 vCPUs (Intel Xeon).", "r²SCAN single point (8 atoms, 576 k-points): 32 s on 4 vCPUs (Intel Xeon).", "Together these used 9.7 vCPU-minutes."]}}